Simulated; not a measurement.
{"formula": "ScAlO3", "space_group": "Pnma", "property": "core-level shift in X-ray photoemission", "of": {"line": "O 1s", "reference": "IrO₂, in space group 136"}, "method": {"name": "r²SCAN without spin–orbit coupling, with a core electron taken out of one atom in a supercell of 80 atoms, and the valence electrons relaxed (ΔSCF). Our own script subtracts the reference crystal's result", "program": "VASP 6.6.1, with our DFT code and pydefect 0.10.1 for a charged supercell's images", "known_error": "In our tests on 16 lines of oxides with a gap, 11 shifts were 0.4 to 1.5 eV above the measured ones, by 1.1 on average, and the others, which were Ti's and those of the narrow-gap Bi₂O₂Se, were up to 0.8 below them."}, "notes": ["The hole leaves the supercell charged. The screening part includes a correction of +0.56 eV for its periodic images, with the electrons' permittivity of 4.0 to 4.2 that our DFT code gives in r²SCAN.", "Counted from the valence band's top, as the known error's measurements of such crystals are too, a shift tells as much of that top as of the atom's charge. Counted from the Fermi level, as most spectra are, the line would lie higher by up to that top's real distance from the conduction band. The top is r²SCAN's, whose error differs between kinds of state, so a small shift between two crystals with unlike tops may be the functional's.", "The sites of O are numbered as the structure lists them, and a value without a site is the mean over its atoms.", "A positive shift is a higher binding energy than the reference's. The initial-state part is from the level's depth in the ground state, and the screening part is positive where the hole is screened less well than in the reference. Satellites, vibrations and surfaces are left out.", "The level's depth is from the crystal's own cell, and the screening part from two runs of the supercell with the same settings, with the hole and without. There the hole's atom is a species of its own, and the others may have softer PAW files.", "The reference was calculated at its measured structure.", "The remaining notes are on the crystal's structure and ground state.", "The gap in r²SCAN is typically 20 to 30% too narrow, by our tests."], "values": {"binding_energy_from_the_valence_band_top_eV": 528.17, "binding_energy_shift_eV": -1.83, "initial_state_part_eV": -3.88, "screening_part_eV": 2.05, "binding_energy_from_the_valence_band_top_by_site_eV": {"O1": 528.15, "O2": 528.18}, "binding_energy_shift_by_site_eV": {"O1": -1.85, "O2": -1.82}, "initial_state_part_by_site_eV": {"O1": -3.91, "O2": -3.87}, "screening_part_by_site_eV": {"O1": 2.06, "O2": 2.05}, "counted_from": "the valence band's top", "reference_counted_from": "the Fermi level"}, "structure": {"cell": {"a": 5.223, "b": 7.211, "c": 4.928}, "sites": [["Sc", "4c", 0.0695, 0.25, 0.4783], ["Al", "4a", 0, 0, 0], ["O", "4c", 0.4555, 0.25, 0.6208], ["O", "8d", 0.1948, 0.5617, 0.6916]], "relaxed_in": "r²SCAN", "starting_structure": "a measured one from the Crystallography Open Database"}, "ground_state": {"method": "r²SCAN", "program": "our DFT code", "energy_above_hull_meV_per_atom": 14, "magnetic_order": "none"}, "run_times": {"this_property": ["Our DFT code, r²SCAN DFPT permittivity and Born charges with their ground state (20 atoms, 72 k-points): 88 s on 16 vCPUs (Intel Xeon).", "pydefect, image-charge correction: 2 s on 4 vCPUs (AMD EPYC).", "Its runs, timed or not, include those on its reference."]}}